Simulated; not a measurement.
{"material": "amorphous Tm₀.₆Ta₀.₄O₁.₉ on GaN", "family": "amorphous insulators on GaN and silicon carbide", "design": {"channel": "GaN", "host": "Tm", "guest": "Ta", "share": 0.4, "nitrogen": 0}, "what": "one periodic stack of amorphous Tm₀.₆Ta₀.₄O₁.₉ and GaN(0001), with two interfaces", "formula": "Ga120Ta14Tm22H18N120O77", "method": "Quenched from the melt with the learned potential PET-MAD, and partly relaxed in r²SCAN (our DFT code) with the channel's inner planes held. The barriers use this stack's line-up, HSE06 edges for the channel, and dielectric-dependent PBE0 edges for the vibrating glass. The channel is two mirrored halves, whose backs are capped with hydrogen and face each other across a gap.", "check_against_measurements": {"summary": "Barriers for holes were compared with 18 photoemission values from three groups, mostly of simple oxides on GaN. A change of insulator within one group's values was 0.63 eV off, against 1.03 eV for predicting no change, but among the metal oxides alone it was hardly better than predicting no change. Barriers for electrons failed the same check (1.6 eV off, no better than no change), and oxynitrides, the interface's own dipole and the other properties are unchecked.", "properties": {"barrier for holes": {"bar": "missed, with an error in a change of 0.63 eV, where 0.5 was allowed and predicting no change gives 1.03", "least_change_taken_as_resolved": "0.65 eV"}}, "failed": {"barrier for electrons": "an error in a change of 1.63 eV, against a bar of 0.50 and 1.60 for predicting no change"}}, "known_limit": "Against 12 measured cases on GaN and SiC, ten of this method's conduction edges were within about 0.8 eV, as often high as low. MgO's was about 3 eV too low, and that of an oxide of Al and Ti 1.5 eV too high. So a change in the barrier for electrons between insulators was no better than predicting none. Where our DFT code holds a lanthanide's 4f shell in the core, it uses pslibrary's PAW files with an added f projector. That projector was set by agreement with VASP, so a repeat in VASP isn't wholly independent.", "caveats": ["The learned potential treated Tm as Lu. DFT has Tm with its 4f shell in the core, so the edges leave out any 4f levels.", "By our own rule, a cell is partly crystallised if its cations' strongest Bragg peak is over half a perfect crystal's. Glassy ones have 0.15 to 0.4 of it, and some lie between.", "The hybrid's gaps of these glasses can miss those of real films by about 2 eV either way. Silica's is 9.9 eV against a measured 8.9 (Afanas'ev and Stesmans, 2000), and MgO's barriers on GaN are 2.3 eV for holes and 0.1 for electrons, against a measured 1.2 and 2.8 (Supardan and colleagues, 2019)."], "quench_ps": 14.1, "partly_crystallised": false, "strongest_bragg_peak_of_the_cations": 0.373, "barriers_ev": {"electrons": 1.826, "holes": 0.881}, "r2scan_gap_at_one_k_point_ev": 2.348, "largest_force_left_ev_angstrom": 0.394, "structure_from_learned_potential": {"lattice_angstrom": [[9.567, 5.524, 0.0], [-9.567, 5.524, 0.0], [0.0, 0.0, 44.779]], "sites_fractional": [["Ga", 0.9989, 0.4963, 0.6247], ["Ga", 0.1644, 0.83, 0.6251], ["Ga", 0.001, 0.997, 0.6271], ["Ga", 0.1635, 0.331, 0.6278], ["Ga", 0.3345, 0.6654, 0.6287], ["Ga", 0.3301, 0.1651, 0.625], ["Ga", 0.4984, 0.4988, 0.6245], ["Ga", 0.6655, 0.8308, 0.6263], ["Ga", 0.496, 0.9954, 0.6292], ["Ga", 0.6638, 0.3314, 0.6248], ["Ga", 0.8285, 0.6628, 0.6233], ["Ga", 0.8332, 0.1608, 0.626], ["N", 0.1671, 0.6643, 0.6124], ["N", 0.3314, 0.9973, 0.6131], ["N", 0.1653, 0.1669, 0.6123], ["N", 0.3302, 0.4967, 0.6129], ["N", 0.501, 0.8343, 0.6128], ["N", 0.4975, 0.3313, 0.6113], ["N", 0.664, 0.6653, 0.6112], ["N", 0.8326, 0.9945, 0.6118], ["N", 0.6635, 0.1626, 0.6133], ["N", 0.831, 0.4962, 0.6114], ["N", 0.9982, 0.8286, 0.6115], ["N", 0.9982, 0.3303, 0.6123], ["Ga", 0.1676, 0.6666, 0.5686], ["Ga", 0.3339, 0.9997, 0.5687], ["Ga", 0.1662, 0.167, 0.5687], ["Ga", 0.3322, 0.4996, 0.569], ["Ga", 0.5002, 0.8337, 0.5692], ["Ga", 0.4997, 0.3331, 0.5679], ["Ga", 0.6661, 0.6671, 0.5677], ["Ga", 0.8332, 0.9989, 0.5686], ["Ga", 0.6659, 0.1652, 0.5691], ["Ga", 0.8331, 0.4991, 0.5678], ["Ga", 0.0002, 0.8335, 0.5681], ["Ga", 1.0, 0.3326, 0.5685], ["N", 0.0, 0.5, 0.5543], ["N", 0.1667, 0.8333, 0.5543], ["N", 0.0, 0.0, 0.5543], ["N", 0.1667, 0.3333, 0.5543], ["N", 0.3333, 0.6667, 0.5543], ["N", 0.3333, 0.1667, 0.5543], ["N", 0.5, 0.5, 0.5543], ["N", 0.6667, 0.8333, 0.5543], ["N", 0.5, 0.0, 0.5543], ["N", 0.6667, 0.3333, 0.5543], ["N", 0.8333, 0.6667, 0.5543], ["N", 0.8333, 0.1667, 0.5543], ["Ga", 0.0, 0.5, 0.5106], ["Ga", 0.1667, 0.8333, 0.5106], ["Ga", 0.0, 0.0, 0.5106], ["Ga", 0.1667, 0.3333, 0.5106], ["Ga", 0.3333, 0.6667, 0.5106], ["Ga", 0.3333, 0.1667, 0.5106], ["Ga", 0.5, 0.5, 0.5106], ["Ga", 0.6667, 0.8333, 0.5106], ["Ga", 0.5, 0.0, 0.5106], ["Ga", 0.6667, 0.3333, 0.5106], ["Ga", 0.8333, 0.6667, 0.5106], ["Ga", 0.8333, 0.1667, 0.5106], ["N", 0.1667, 0.6667, 0.4963], ["N", 0.3333, 1.0, 0.4963], ["N", 0.1667, 0.1667, 0.4963], ["N", 0.3333, 0.5, 0.4963], ["N", 0.5, 0.8333, 0.4963], ["N", 0.5, 0.3333, 0.4963], ["N", 0.6667, 0.6667, 0.4963], ["N", 0.8333, 1.0, 0.4963], ["N", 0.6667, 0.1667, 0.4963], ["N", 0.8333, 0.5, 0.4963], ["N", 0.0, 0.8333, 0.4963], ["N", 1.0, 0.3333, 0.4963], ["Ga", 0.1667, 0.6667, 0.4526], ["Ga", 0.3333, 1.0, 0.4526], ["Ga", 0.1667, 0.1667, 0.4526], ["Ga", 0.3333, 0.5, 0.4526], ["Ga", 0.5, 0.8333, 0.4526], ["Ga", 0.5, 0.3333, 0.4526], ["Ga", 0.6667, 0.6667, 0.4526], ["Ga", 0.8333, 1.0, 0.4526], ["Ga", 0.6667, 0.1667, 0.4526], ["Ga", 0.8333, 0.5, 0.4526], ["Ga", 0.0, 0.8333, 0.4526], ["Ga", 1.0, 0.3333, 0.4526], ["N", 0.0, 0.5, 0.4383], ["N", 0.1667, 0.8333, 0.4383], ["N", 0.0, 0.0, 0.4383], ["N", 0.1667, 0.3333, 0.4383], ["N", 0.3333, 0.6667, 0.4383], ["N", 0.3333, 0.1667, 0.4383], ["N", 0.5, 0.5, 0.4383], ["N", 0.6667, 0.8333, 0.4383], ["N", 0.5, 0.0, 0.4383], ["N", 0.6667, 0.3333, 0.4383], ["N", 0.8333, 0.6667, 0.4383], ["N", 0.8333, 0.1667, 0.4383], ["Ga", 0.0, 0.5, 0.3946], ["Ga", 0.1667, 0.8333, 0.3946], ["Ga", 0.0, 0.0, 0.3946], ["Ga", 0.1667, 0.3333, 0.3946], ["Ga", 0.3333, 0.6667, 0.3946], ["Ga", 0.3333, 0.1667, 0.3946], ["Ga", 0.5, 0.5, 0.3946], ["Ga", 0.6667, 0.8333, 0.3946], ["Ga", 0.5, 0.0, 0.3946], ["Ga", 0.6667, 0.3333, 0.3946], ["Ga", 0.8333, 0.6667, 0.3946], ["Ga", 0.8333, 0.1667, 0.3946], ["N", 0.1667, 0.6667, 0.3803], ["N", 0.3333, 1.0, 0.3803], ["N", 0.1667, 0.1667, 0.3803], ["N", 0.3333, 0.5, 0.3803], ["N", 0.5, 0.8333, 0.3803], ["N", 0.5, 0.3333, 0.3803], ["N", 0.6667, 0.6667, 0.3803], ["N", 0.8333, 1.0, 0.3803], ["N", 0.6667, 0.1667, 0.3803], ["N", 0.8333, 0.5, 0.3803], ["N", 0.0, 0.8333, 0.3803], ["N", 1.0, 0.3333, 0.3803], ["H", 0.3333, 1.0, 0.3575], ["H", 0.1667, 0.1667, 0.3575], ["H", 0.3333, 0.5, 0.3575], ["H", 0.5, 0.8333, 0.3575], ["H", 0.6667, 0.6667, 0.3575], ["H", 0.6667, 0.1667, 0.3575], ["H", 0.8333, 0.5, 0.3575], ["H", 0.0, 0.8333, 0.3575], ["H", 1.0, 0.3333, 0.3575], ["Ga", 0.0024, 0.5062, 0.9996], ["Ga", 0.1661, 0.8366, 0.0031], ["Ga", 0.0043, 0.0081, 0.0014], ["Ga", 0.1758, 0.3414, 0.9986], ["Ga", 0.3341, 0.6745, 0.001], ["Ga", 0.3357, 0.1675, 0.0024], ["Ga", 0.5046, 0.5033, 0.9995], ["Ga", 0.6751, 0.8385, 0.9971], ["Ga", 0.503, 0.0038, 0.0012], ["Ga", 0.6677, 0.3348, 0.9991], ["Ga", 0.8349, 0.6711, 0.9989], ["Ga", 0.8346, 0.1712, 0.0005], ["N", 0.1664, 0.6696, 0.0152], ["N", 0.3356, 0.9998, 0.0157], ["N", 0.1713, 0.1748, 0.015], ["N", 0.3387, 0.5084, 0.0139], ["N", 0.5068, 0.8372, 0.0131], ["N", 0.5035, 0.3363, 0.0145], ["N", 0.6684, 0.6715, 0.0136], ["N", 0.8356, 0.005, 0.0137], ["N", 0.6694, 0.1713, 0.015], ["N", 0.8343, 0.5014, 0.0137], ["N", 0.9999, 0.8385, 0.015], ["N", 0.0048, 0.3387, 0.013], ["Ga", 0.1664, 0.6663, 0.0586], ["Ga", 0.334, 0.9999, 0.0589], ["Ga", 0.1672, 0.1682, 0.0583], ["Ga", 0.3341, 0.5007, 0.0576], ["Ga", 0.5019, 0.8338, 0.0574], ["Ga", 0.5013, 0.3343, 0.058], ["Ga", 0.6669, 0.6676, 0.0573], ["Ga", 0.833, 0.0001, 0.0577], ["Ga", 0.6674, 0.168, 0.0582], ["Ga", 0.8333, 0.5, 0.0574], ["Ga", 0.9991, 0.8334, 0.0583], ["Ga", 0.0011, 0.3343, 0.0573], ["N", 0.0, 0.5, 0.0723], ["N", 0.1667, 0.8333, 0.0723], ["N", 0.0, 0.0, 0.0723], ["N", 0.1667, 0.3333, 0.0723], ["N", 0.3333, 0.6667, 0.0723], ["N", 0.3333, 0.1667, 0.0723], ["N", 0.5, 0.5, 0.0723], ["N", 0.6667, 0.8333, 0.0723], ["N", 0.5, 0.0, 0.0723], ["N", 0.6667, 0.3333, 0.0723], ["N", 0.8333, 0.6667, 0.0723], ["N", 0.8333, 0.1667, 0.0723], ["Ga", 0.0, 0.5, 0.116], ["Ga", 0.1667, 0.8333, 0.116], ["Ga", 0.0, 0.0, 0.116], ["Ga", 0.1667, 0.3333, 0.116], ["Ga", 0.3333, 0.6667, 0.116], ["Ga", 0.3333, 0.1667, 0.116], ["Ga", 0.5, 0.5, 0.116], ["Ga", 0.6667, 0.8333, 0.116], ["Ga", 0.5, 0.0, 0.116], ["Ga", 0.6667, 0.3333, 0.116], ["Ga", 0.8333, 0.6667, 0.116], ["Ga", 0.8333, 0.1667, 0.116], ["N", 0.1667, 0.6667, 0.1303], ["N", 0.3333, 1.0, 0.1303], ["N", 0.1667, 0.1667, 0.1303], ["N", 0.3333, 0.5, 0.1303], ["N", 0.5, 0.8333, 0.1303], ["N", 0.5, 0.3333, 0.1303], ["N", 0.6667, 0.6667, 0.1303], ["N", 0.8333, 1.0, 0.1303], ["N", 0.6667, 0.1667, 0.1303], ["N", 0.8333, 0.5, 0.1303], ["N", 0.0, 0.8333, 0.1303], ["N", 1.0, 0.3333, 0.1303], ["Ga", 0.1667, 0.6667, 0.174], ["Ga", 0.3333, 1.0, 0.174], ["Ga", 0.1667, 0.1667, 0.174], ["Ga", 0.3333, 0.5, 0.174], ["Ga", 0.5, 0.8333, 0.174], ["Ga", 0.5, 0.3333, 0.174], ["Ga", 0.6667, 0.6667, 0.174], ["Ga", 0.8333, 1.0, 0.174], ["Ga", 0.6667, 0.1667, 0.174], ["Ga", 0.8333, 0.5, 0.174], ["Ga", 0.0, 0.8333, 0.174], ["Ga", 1.0, 0.3333, 0.174], ["N", 0.0, 0.5, 0.1883], ["N", 0.1667, 0.8333, 0.1883], ["N", 0.0, 0.0, 0.1883], ["N", 0.1667, 0.3333, 0.1883], ["N", 0.3333, 0.6667, 0.1883], ["N", 0.3333, 0.1667, 0.1883], ["N", 0.5, 0.5, 0.1883], ["N", 0.6667, 0.8333, 0.1883], ["N", 0.5, 0.0, 0.1883], ["N", 0.6667, 0.3333, 0.1883], ["N", 0.8333, 0.6667, 0.1883], ["N", 0.8333, 0.1667, 0.1883], ["Ga", 0.0, 0.5, 0.232], ["Ga", 0.1667, 0.8333, 0.232], ["Ga", 0.0, 0.0, 0.232], ["Ga", 0.1667, 0.3333, 0.232], ["Ga", 0.3333, 0.6667, 0.232], ["Ga", 0.3333, 0.1667, 0.232], ["Ga", 0.5, 0.5, 0.232], ["Ga", 0.6667, 0.8333, 0.232], ["Ga", 0.5, 0.0, 0.232], ["Ga", 0.6667, 0.3333, 0.232], ["Ga", 0.8333, 0.6667, 0.232], ["Ga", 0.8333, 0.1667, 0.232], ["N", 0.1667, 0.6667, 0.2463], ["N", 0.3333, 1.0, 0.2463], ["N", 0.1667, 0.1667, 0.2463], ["N", 0.3333, 0.5, 0.2463], ["N", 0.5, 0.8333, 0.2463], ["N", 0.5, 0.3333, 0.2463], ["N", 0.6667, 0.6667, 0.2463], ["N", 0.8333, 1.0, 0.2463], ["N", 0.6667, 0.1667, 0.2463], ["N", 0.8333, 0.5, 0.2463], ["N", 0.0, 0.8333, 0.2463], ["N", 1.0, 0.3333, 0.2463], ["H", 0.3333, 1.0, 0.2691], ["H", 0.1667, 0.1667, 0.2691], ["H", 0.3333, 0.5, 0.2691], ["H", 0.5, 0.8333, 0.2691], ["H", 0.6667, 0.6667, 0.2691], ["H", 0.6667, 0.1667, 0.2691], ["H", 0.8333, 0.5, 0.2691], ["H", 0.0, 0.8333, 0.2691], ["H", 1.0, 0.3333, 0.2691], ["O", 0.1583, 0.8383, 0.9608], ["O", 0.8315, 0.4819, 0.8585], ["O", 0.4945, 0.1926, 0.7165], ["Tm", 0.3776, 0.5601, 0.9338], ["O", 0.2081, 0.3026, 0.7597], ["O", 0.6675, 0.0146, 0.9078], ["O", 0.6607, 0.3229, 0.9564], ["Tm", 0.4697, 0.8178, 0.7004], ["O", 0.4509, 0.076, 0.8031], ["O", 0.3465, 0.354, 0.7108], ["O", 0.7467, 0.0138, 0.8354], ["O", 0.8206, 0.3121, 0.9081], ["Tm", 0.3932, 0.2476, 0.8147], ["O", 0.8888, 0.0206, 0.8963], ["O", 0.0569, 0.3061, 0.89], ["O", 0.66, 0.9765, 0.7845], ["O", 0.197, 0.5058, 0.7242], ["O", 0.1445, 0.8188, 0.6685], ["O", 0.5312, 0.5005, 0.666], ["Tm", 0.0594, 0.5158, 0.8699], ["O", 0.5387, 0.7235, 0.9059], ["Tm", 0.6592, 0.3427, 0.7557], ["Tm", 0.813, 0.1421, 0.7548], ["O", 0.4834, 0.9941, 0.6713], ["O", 0.2409, 0.2879, 0.8336], ["Tm", 0.1199, 0.3547, 0.8064], ["Ta", 0.4927, 0.3241, 0.6895], ["O", 0.0648, 0.6821, 0.8384], ["O", 0.0109, 0.9909, 0.6666], ["Ta", 0.1798, 0.7056, 0.9319], ["Ta", 0.3836, 0.671, 0.8184], ["O", 0.7822, 0.2847, 0.7294], ["Tm", 0.8439, 0.1644, 0.8714], ["O", 0.0191, 0.6439, 0.9048], ["Ta", 0.663, 0.1484, 0.9336], ["O", 0.7958, 0.5231, 0.7776], ["Tm", 0.865, 0.9949, 0.6938], ["O", 0.8202, 0.7776, 0.7151], ["Ta", 0.1104, 0.0998, 0.7629], ["O", 0.6722, 0.8072, 0.669], ["O", 0.4423, 0.9387, 0.8503], ["O", 0.0393, 0.8884, 0.9092], ["Tm", 0.219, 0.8793, 0.8114], ["O", 0.4321, 0.1954, 0.8592], ["Tm", 0.2931, 0.9915, 0.7009], ["O", 0.3152, 0.6949, 0.9596], ["Tm", 0.9728, 0.7862, 0.8676], ["O", 0.5332, 0.0276, 0.9608], ["O", 0.1924, 0.3705, 0.9577], ["Tm", 0.8768, 0.7245, 0.7597], ["O", 0.3294, 0.1413, 0.962], ["O", 0.6395, 0.4471, 0.9021], ["O", 0.5454, 0.7178, 0.839], ["Ta", 0.646, 0.346, 0.8677], ["O", 0.9886, 0.5113, 0.6666], ["O", 0.6428, 0.3241, 0.6666], ["O", 0.6248, 0.483, 0.7187], ["Tm", 0.4328, 0.4785, 0.7529], ["Ta", 0.1535, 0.9954, 0.9388], ["Ta", 0.6173, 0.0783, 0.8139], ["O", 0.821, 0.6467, 0.6661], ["O", 0.074, 0.7682, 0.7774], ["Ta", 0.7314, 0.8675, 0.9141], ["O", 0.1991, 0.5647, 0.9108], ["O", 0.9953, 0.1741, 0.7241], ["O", 0.7699, 0.738, 0.8905], ["O", 0.2034, 0.0685, 0.7935], ["Tm", 0.2094, 0.2522, 0.8789], ["O", 0.5815, 0.4355, 0.8419], ["Tm", 0.4591, 0.3075, 0.9315], ["O", 0.346, 0.1766, 0.667], ["Tm", 0.1684, 0.6649, 0.7537], ["O", 0.2426, 0.5576, 0.8438], ["O", 0.3142, 0.8371, 0.724], ["O", 0.8313, 0.6628, 0.9593], ["O", 0.3838, 0.4249, 0.8987], ["Tm", 0.0162, 0.3431, 0.9345], ["Ta", 0.9838, 0.6589, 0.6836], ["O", 0.7169, 0.7477, 0.7888], ["O", 0.4902, 0.4828, 0.9588], ["O", 0.0646, 0.4864, 0.7823], ["Ta", 0.8153, 0.9242, 0.805], ["O", 0.9658, 0.144, 0.7905], ["Ta", 0.3713, 0.0129, 0.8771], ["O", 0.2001, 0.9505, 0.8576], ["O", 0.296, 0.8743, 0.9102], ["O", 0.3595, 0.5366, 0.7911], ["O", 0.3283, 0.7763, 0.7939], ["O", 0.8255, 0.1376, 0.6664], ["Tm", 0.9173, 0.497, 0.8104], ["O", 0.9654, 0.349, 0.8375], ["O", 0.7139, 0.8571, 0.9558], ["O", 0.1485, 0.3346, 0.6692], ["Tm", 0.5675, 0.5923, 0.8728], ["O", 0.9234, 0.9411, 0.765], ["O", 0.9887, 0.6461, 0.7239], ["Tm", 0.6817, 0.1667, 0.6916], ["O", 0.5326, 0.1672, 0.9053], ["O", 0.8306, 0.1891, 0.9587], ["Ta", 0.6553, 0.6568, 0.6951], ["O", 0.7313, 0.2406, 0.7904], ["O", 0.4864, 0.3499, 0.7747], ["Ta", 0.165, 0.3388, 0.7102], ["O", 0.3577, 0.6794, 0.6678], ["O", 0.6851, 0.0011, 0.7178], ["O", 0.922, 0.8887, 0.8315], ["O", 0.1679, 0.0413, 0.7296], ["O", 0.5272, 0.6642, 0.7209], ["O", 0.2664, 0.1331, 0.9083], ["Tm", 0.8248, 0.5203, 0.9313], ["O", 0.0144, 0.5265, 0.9569], ["O", 0.0328, 0.031, 0.9603], ["O", 0.6763, 0.1992, 0.8502]]}, "structure_after_r2scan": {"lattice_angstrom": [[9.567, 5.524, 0.0], [-9.567, 5.524, 0.0], [0.0, 0.0, 44.779]], "sites_fractional": [["Ga", 0.9984, 0.4966, 0.6251], ["Ga", 0.1643, 0.8307, 0.6254], ["Ga", 0.0013, 0.9971, 0.627], ["Ga", 0.1632, 0.3307, 0.6301], ["Ga", 0.3328, 0.665, 0.6286], ["Ga", 0.3289, 0.165, 0.626], ["Ga", 0.4978, 0.4983, 0.6244], ["Ga", 0.6648, 0.8308, 0.6257], ["Ga", 0.4947, 0.995, 0.6293], ["Ga", 0.6623, 0.3309, 0.6257], ["Ga", 0.8281, 0.663, 0.6234], ["Ga", 0.8322, 0.1612, 0.626], ["N", 0.1657, 0.6647, 0.6123], ["N", 0.3305, 0.998, 0.6132], ["N", 0.1653, 0.1681, 0.6126], ["N", 0.3289, 0.4957, 0.6133], ["N", 0.4998, 0.8337, 0.6127], ["N", 0.4964, 0.3303, 0.6114], ["N", 0.6637, 0.6646, 0.611], ["N", 0.8328, 0.9951, 0.6118], ["N", 0.6627, 0.1629, 0.6132], ["N", 0.8299, 0.4957, 0.6116], ["N", 0.9978, 0.8284, 0.6114], ["N", 0.9993, 0.3308, 0.6129], ["Ga", 0.1673, 0.6667, 0.5688], ["Ga", 0.3338, 0.0, 0.569], ["Ga", 0.1665, 0.1678, 0.5691], ["Ga", 0.3315, 0.4992, 0.5694], ["Ga", 0.4999, 0.8338, 0.5692], ["Ga", 0.4995, 0.3328, 0.5682], ["Ga", 0.6661, 0.667, 0.5677], ["Ga", 0.8334, 0.9992, 0.5686], ["Ga", 0.6657, 0.1654, 0.5693], ["Ga", 0.8329, 0.4991, 0.5681], ["Ga", 0.0002, 0.8335, 0.5682], ["Ga", 0.0007, 0.3328, 0.569], ["N", 0.0, 0.5, 0.5543], ["N", 0.1667, 0.8333, 0.5543], ["N", 0.0, 0.0, 0.5543], ["N", 0.1667, 0.3333, 0.5543], ["N", 0.3333, 0.6667, 0.5543], ["N", 0.3333, 0.1667, 0.5543], ["N", 0.5, 0.5, 0.5543], ["N", 0.6667, 0.8333, 0.5543], ["N", 0.5, 0.0, 0.5543], ["N", 0.6667, 0.3333, 0.5543], ["N", 0.8333, 0.6667, 0.5543], ["N", 0.8333, 0.1667, 0.5543], ["Ga", 0.0, 0.5, 0.5106], ["Ga", 0.1667, 0.8333, 0.5106], ["Ga", 0.0, 0.0, 0.5106], ["Ga", 0.1667, 0.3333, 0.5106], ["Ga", 0.3333, 0.6667, 0.5106], ["Ga", 0.3333, 0.1667, 0.5106], ["Ga", 0.5, 0.5, 0.5106], ["Ga", 0.6667, 0.8333, 0.5106], ["Ga", 0.5, 0.0, 0.5106], ["Ga", 0.6667, 0.3333, 0.5106], ["Ga", 0.8333, 0.6667, 0.5106], ["Ga", 0.8333, 0.1667, 0.5106], ["N", 0.1667, 0.6667, 0.4963], ["N", 0.3333, 1.0, 0.4963], ["N", 0.1667, 0.1667, 0.4963], ["N", 0.3333, 0.5, 0.4963], ["N", 0.5, 0.8333, 0.4963], ["N", 0.5, 0.3333, 0.4963], ["N", 0.6667, 0.6667, 0.4963], ["N", 0.8333, 1.0, 0.4963], ["N", 0.6667, 0.1667, 0.4963], ["N", 0.8333, 0.5, 0.4963], ["N", 0.0, 0.8333, 0.4963], ["N", 1.0, 0.3333, 0.4963], ["Ga", 0.1667, 0.6667, 0.4526], ["Ga", 0.3333, 1.0, 0.4526], ["Ga", 0.1667, 0.1667, 0.4526], ["Ga", 0.3333, 0.5, 0.4526], ["Ga", 0.5, 0.8333, 0.4526], ["Ga", 0.5, 0.3333, 0.4526], ["Ga", 0.6667, 0.6667, 0.4526], ["Ga", 0.8333, 1.0, 0.4526], ["Ga", 0.6667, 0.1667, 0.4526], ["Ga", 0.8333, 0.5, 0.4526], ["Ga", 0.0, 0.8333, 0.4526], ["Ga", 1.0, 0.3333, 0.4526], ["N", 0.0, 0.5, 0.4383], ["N", 0.1667, 0.8333, 0.4383], ["N", 0.0, 0.0, 0.4383], ["N", 0.1667, 0.3333, 0.4383], ["N", 0.3333, 0.6667, 0.4383], ["N", 0.3333, 0.1667, 0.4383], ["N", 0.5, 0.5, 0.4383], ["N", 0.6667, 0.8333, 0.4383], ["N", 0.5, 0.0, 0.4383], ["N", 0.6667, 0.3333, 0.4383], ["N", 0.8333, 0.6667, 0.4383], ["N", 0.8333, 0.1667, 0.4383], ["Ga", 0.0, 0.5, 0.3946], ["Ga", 0.1667, 0.8333, 0.3946], ["Ga", 0.0, 0.0, 0.3946], ["Ga", 0.1667, 0.3333, 0.3946], ["Ga", 0.3333, 0.6667, 0.3946], ["Ga", 0.3333, 0.1667, 0.3946], ["Ga", 0.5, 0.5, 0.3946], ["Ga", 0.6667, 0.8333, 0.3946], ["Ga", 0.5, 0.0, 0.3946], ["Ga", 0.6667, 0.3333, 0.3946], ["Ga", 0.8333, 0.6667, 0.3946], ["Ga", 0.8333, 0.1667, 0.3946], ["N", 0.1667, 0.6667, 0.3803], ["N", 0.3333, 1.0, 0.3803], ["N", 0.1667, 0.1667, 0.3803], ["N", 0.3333, 0.5, 0.3803], ["N", 0.5, 0.8333, 0.3803], ["N", 0.5, 0.3333, 0.3803], ["N", 0.6667, 0.6667, 0.3803], ["N", 0.8333, 1.0, 0.3803], ["N", 0.6667, 0.1667, 0.3803], ["N", 0.8333, 0.5, 0.3803], ["N", 0.0, 0.8333, 0.3803], ["N", 1.0, 0.3333, 0.3803], ["H", 0.3333, 1.0, 0.3575], ["H", 0.1667, 0.1667, 0.3575], ["H", 0.3333, 0.5, 0.3575], ["H", 0.5, 0.8333, 0.3575], ["H", 0.6667, 0.6667, 0.3575], ["H", 0.6667, 0.1667, 0.3575], ["H", 0.8333, 0.5, 0.3575], ["H", 0.0, 0.8333, 0.3575], ["H", 1.0, 0.3333, 0.3575], ["Ga", 0.0014, 0.5061, 0.9994], ["Ga", 0.1665, 0.8361, 0.0033], ["Ga", 0.0041, 0.0087, 0.0021], ["Ga", 0.1757, 0.3414, 0.9987], ["Ga", 0.3342, 0.6735, 0.0002], ["Ga", 0.3357, 0.1679, 0.0034], ["Ga", 0.5045, 0.5029, 0.9988], ["Ga", 0.6749, 0.837, 0.997], ["Ga", 0.5043, 0.0042, 0.0005], ["Ga", 0.6681, 0.3349, 0.9982], ["Ga", 0.8351, 0.6708, 0.9995], ["Ga", 0.8349, 0.1716, 0.0007], ["N", 0.1669, 0.669, 0.0149], ["N", 0.3368, 0.9996, 0.0157], ["N", 0.1714, 0.1755, 0.0155], ["N", 0.3394, 0.5083, 0.0138], ["N", 0.5065, 0.8368, 0.0128], ["N", 0.5045, 0.337, 0.0143], ["N", 0.6678, 0.6705, 0.0137], ["N", 0.8347, 0.0045, 0.0139], ["N", 0.6693, 0.1718, 0.0149], ["N", 0.834, 0.5007, 0.0138], ["N", 0.0008, 0.8388, 0.0152], ["N", 0.0051, 0.3395, 0.0131], ["Ga", 0.1665, 0.6662, 0.0584], ["Ga", 0.3344, 0.9999, 0.0588], ["Ga", 0.1672, 0.1685, 0.0585], ["Ga", 0.3345, 0.5011, 0.0574], ["Ga", 0.5016, 0.8338, 0.0571], ["Ga", 0.5019, 0.335, 0.0578], ["Ga", 0.6665, 0.6673, 0.0572], ["Ga", 0.8327, 0.0001, 0.0577], ["Ga", 0.6671, 0.1682, 0.058], ["Ga", 0.833, 0.4996, 0.0573], ["Ga", 0.9992, 0.8335, 0.0584], ["Ga", 0.0013, 0.3346, 0.0572], ["N", 0.0, 0.5, 0.0723], ["N", 0.1667, 0.8333, 0.0723], ["N", 0.0, 0.0, 0.0723], ["N", 0.1667, 0.3333, 0.0723], ["N", 0.3333, 0.6667, 0.0723], ["N", 0.3333, 0.1667, 0.0723], ["N", 0.5, 0.5, 0.0723], ["N", 0.6667, 0.8333, 0.0723], ["N", 0.5, 0.0, 0.0723], ["N", 0.6667, 0.3333, 0.0723], ["N", 0.8333, 0.6667, 0.0723], ["N", 0.8333, 0.1667, 0.0723], ["Ga", 0.0, 0.5, 0.116], ["Ga", 0.1667, 0.8333, 0.116], ["Ga", 0.0, 0.0, 0.116], ["Ga", 0.1667, 0.3333, 0.116], ["Ga", 0.3333, 0.6667, 0.116], ["Ga", 0.3333, 0.1667, 0.116], ["Ga", 0.5, 0.5, 0.116], ["Ga", 0.6667, 0.8333, 0.116], ["Ga", 0.5, 0.0, 0.116], ["Ga", 0.6667, 0.3333, 0.116], ["Ga", 0.8333, 0.6667, 0.116], ["Ga", 0.8333, 0.1667, 0.116], ["N", 0.1667, 0.6667, 0.1303], ["N", 0.3333, 1.0, 0.1303], ["N", 0.1667, 0.1667, 0.1303], ["N", 0.3333, 0.5, 0.1303], ["N", 0.5, 0.8333, 0.1303], ["N", 0.5, 0.3333, 0.1303], ["N", 0.6667, 0.6667, 0.1303], ["N", 0.8333, 1.0, 0.1303], ["N", 0.6667, 0.1667, 0.1303], ["N", 0.8333, 0.5, 0.1303], ["N", 0.0, 0.8333, 0.1303], ["N", 1.0, 0.3333, 0.1303], ["Ga", 0.1667, 0.6667, 0.174], ["Ga", 0.3333, 1.0, 0.174], ["Ga", 0.1667, 0.1667, 0.174], ["Ga", 0.3333, 0.5, 0.174], ["Ga", 0.5, 0.8333, 0.174], ["Ga", 0.5, 0.3333, 0.174], ["Ga", 0.6667, 0.6667, 0.174], ["Ga", 0.8333, 1.0, 0.174], ["Ga", 0.6667, 0.1667, 0.174], ["Ga", 0.8333, 0.5, 0.174], ["Ga", 0.0, 0.8333, 0.174], ["Ga", 1.0, 0.3333, 0.174], ["N", 0.0, 0.5, 0.1883], ["N", 0.1667, 0.8333, 0.1883], ["N", 0.0, 0.0, 0.1883], ["N", 0.1667, 0.3333, 0.1883], ["N", 0.3333, 0.6667, 0.1883], ["N", 0.3333, 0.1667, 0.1883], ["N", 0.5, 0.5, 0.1883], ["N", 0.6667, 0.8333, 0.1883], ["N", 0.5, 0.0, 0.1883], ["N", 0.6667, 0.3333, 0.1883], ["N", 0.8333, 0.6667, 0.1883], ["N", 0.8333, 0.1667, 0.1883], ["Ga", 0.0, 0.5, 0.232], ["Ga", 0.1667, 0.8333, 0.232], ["Ga", 0.0, 0.0, 0.232], ["Ga", 0.1667, 0.3333, 0.232], ["Ga", 0.3333, 0.6667, 0.232], ["Ga", 0.3333, 0.1667, 0.232], ["Ga", 0.5, 0.5, 0.232], ["Ga", 0.6667, 0.8333, 0.232], ["Ga", 0.5, 0.0, 0.232], ["Ga", 0.6667, 0.3333, 0.232], ["Ga", 0.8333, 0.6667, 0.232], ["Ga", 0.8333, 0.1667, 0.232], ["N", 0.1667, 0.6667, 0.2463], ["N", 0.3333, 1.0, 0.2463], ["N", 0.1667, 0.1667, 0.2463], ["N", 0.3333, 0.5, 0.2463], ["N", 0.5, 0.8333, 0.2463], ["N", 0.5, 0.3333, 0.2463], ["N", 0.6667, 0.6667, 0.2463], ["N", 0.8333, 1.0, 0.2463], ["N", 0.6667, 0.1667, 0.2463], ["N", 0.8333, 0.5, 0.2463], ["N", 0.0, 0.8333, 0.2463], ["N", 1.0, 0.3333, 0.2463], ["H", 0.3333, 1.0, 0.2691], ["H", 0.1667, 0.1667, 0.2691], ["H", 0.3333, 0.5, 0.2691], ["H", 0.5, 0.8333, 0.2691], ["H", 0.6667, 0.6667, 0.2691], ["H", 0.6667, 0.1667, 0.2691], ["H", 0.8333, 0.5, 0.2691], ["H", 0.0, 0.8333, 0.2691], ["H", 1.0, 0.3333, 0.2691], ["O", 0.157, 0.8351, 0.9612], ["O", 0.8287, 0.4667, 0.8556], ["O", 0.487, 0.1902, 0.7173], ["Tm", 0.3708, 0.5502, 0.9322], ["O", 0.2133, 0.2901, 0.7584], ["O", 0.6934, 0.0146, 0.9102], ["O", 0.6594, 0.3233, 0.9557], ["Tm", 0.4585, 0.8174, 0.7005], ["O", 0.4354, 0.0688, 0.8039], ["O", 0.3526, 0.3625, 0.7118], ["O", 0.7442, 0.9966, 0.8313], ["O", 0.8199, 0.3089, 0.9071], ["Tm", 0.3868, 0.243, 0.8138], ["O", 0.8569, 0.951, 0.8838], ["O", 0.0443, 0.2436, 0.896], ["O", 0.6109, 0.93, 0.7859], ["O", 0.1823, 0.497, 0.7268], ["O", 0.1433, 0.8214, 0.6686], ["O", 0.5301, 0.4996, 0.6654], ["Tm", 0.0517, 0.52, 0.8684], ["O", 0.5424, 0.7152, 0.9027], ["Tm", 0.6527, 0.3318, 0.756], ["Tm", 0.7912, 0.1142, 0.7563], ["O", 0.4809, 0.9922, 0.6708], ["O", 0.2446, 0.2971, 0.8332], ["Tm", 0.1142, 0.3591, 0.8072], ["Ta", 0.4887, 0.3261, 0.6907], ["O", 0.0649, 0.6967, 0.842], ["O", 0.0127, 0.9903, 0.6665], ["Ta", 0.1683, 0.6927, 0.9326], ["Ta", 0.3767, 0.6788, 0.817], ["O", 0.7752, 0.267, 0.7309], ["Tm", 0.8439, 0.1388, 0.87], ["O", 0.0116, 0.6453, 0.9045], ["Ta", 0.6682, 0.1452, 0.9326], ["O", 0.786, 0.5236, 0.7743], ["Tm", 0.8633, 0.9953, 0.6928], ["O", 0.8141, 0.7865, 0.7147], ["Ta", 0.0841, 0.0941, 0.7659], ["O", 0.67, 0.8064, 0.6675], ["O", 0.4145, 0.9206, 0.8501], ["O", 0.0278, 0.8927, 0.9123], ["Tm", 0.2083, 0.8815, 0.8133], ["O", 0.4278, 0.1892, 0.859], ["Tm", 0.2723, 0.9938, 0.7036], ["O", 0.3127, 0.688, 0.9585], ["Tm", 0.961, 0.789, 0.8709], ["O", 0.5353, 0.0279, 0.9602], ["O", 0.1927, 0.3745, 0.9582], ["Tm", 0.8684, 0.726, 0.7573], ["O", 0.327, 0.142, 0.9633], ["O", 0.6286, 0.4238, 0.8995], ["O", 0.552, 0.7137, 0.8336], ["Ta", 0.6445, 0.3267, 0.8659], ["O", 0.9878, 0.5135, 0.6667], ["O", 0.6384, 0.3213, 0.6672], ["O", 0.6286, 0.4881, 0.718], ["Tm", 0.4572, 0.5017, 0.7561], ["Ta", 0.1532, 0.9929, 0.9408], ["Ta", 0.596, 0.0567, 0.8137], ["O", 0.8226, 0.651, 0.6661], ["O", 0.0489, 0.7487, 0.7817], ["Ta", 0.7288, 0.8416, 0.914], ["O", 0.1816, 0.5476, 0.9104], ["O", 0.9889, 0.1627, 0.7249], ["O", 0.7615, 0.6889, 0.8979], ["O", 0.1824, 0.0624, 0.7957], ["Tm", 0.214, 0.236, 0.8778], ["O", 0.5825, 0.4209, 0.8398], ["Tm", 0.461, 0.2998, 0.9319], ["O", 0.3413, 0.1772, 0.668], ["Tm", 0.1578, 0.6611, 0.7545], ["O", 0.2474, 0.5752, 0.8447], ["O", 0.3024, 0.8393, 0.7243], ["O", 0.8326, 0.6625, 0.9602], ["O", 0.3838, 0.4168, 0.8978], ["Tm", 0.0138, 0.337, 0.9338], ["Ta", 0.9837, 0.6614, 0.6835], ["O", 0.6502, 0.6894, 0.7784], ["O", 0.4889, 0.4807, 0.9579], ["O", 0.0552, 0.4983, 0.7869], ["Ta", 0.7335, 0.8364, 0.8076], ["O", 0.9739, 0.1734, 0.7845], ["Ta", 0.3559, 0.0067, 0.8782], ["O", 0.1848, 0.9632, 0.8586], ["O", 0.2814, 0.8617, 0.9097], ["O", 0.3404, 0.5393, 0.7901], ["O", 0.3099, 0.7742, 0.7934], ["O", 0.8223, 0.1378, 0.6662], ["Tm", 0.9201, 0.5453, 0.8093], ["O", 0.978, 0.3322, 0.8434], ["O", 0.7091, 0.8463, 0.956], ["O", 0.1481, 0.3283, 0.6716], ["Tm", 0.5706, 0.5721, 0.8714], ["O", 0.8892, 0.923, 0.7766], ["O", 0.9873, 0.6541, 0.7242], ["Tm", 0.6756, 0.1626, 0.6918], ["O", 0.5304, 0.1491, 0.9043], ["O", 0.8322, 0.1925, 0.9596], ["Ta", 0.6505, 0.6578, 0.6943], ["O", 0.7073, 0.2091, 0.7891], ["O", 0.4854, 0.3481, 0.7749], ["Ta", 0.1638, 0.3335, 0.7135], ["O", 0.3457, 0.6774, 0.6678], ["O", 0.6747, 0.9893, 0.7166], ["O", 0.8274, 0.7726, 0.8314], ["O", 0.1223, 0.005, 0.7333], ["O", 0.5184, 0.6628, 0.7186], ["O", 0.2748, 0.1207, 0.9088], ["Tm", 0.8149, 0.5272, 0.929], ["O", 0.0113, 0.5293, 0.9568], ["O", 0.035, 0.0354, 0.9615], ["O", 0.6692, 0.174, 0.8503]]}, "definitions": "The barrier for holes is the channel's valence edge less the insulator's, and that for electrons is the insulator's conduction edge less the channel's. By our own rule, the glass's valence edge passes over one filled level for every 20 anions, which in oxides usually puts it 0.2 to 0.7 eV under the highest, and with nitrogen can put it further. Its conduction edge passes over up to as many empty levels that are spread over fewer than ten atoms.", "run_times": ["r²SCAN and HSE06 on the channel's crystal in our DFT code (4 atoms): 11 s on 16 vCPUs (Intel Xeon).", "melt, quench and vibrations of the glass with PET-MAD, 6 runs (99 atoms): 1,842 to 2,835 s each on 4 vCPUs (AMD EPYC).", "r²SCAN relaxation of the glass in our DFT code, 6 runs (99 atoms): 150 to 745 s each on 16 vCPUs (AMD EPYC, Intel Xeon).", "levels of the glass in our DFT code, once with HSE06 and twice with dielectric-dependent PBE0, 6 runs (99 atoms): 195 to 895 s each on 16 vCPUs (AMD EPYC, Intel Xeon).", "melt and quench of the insulator on the channel with PET-MAD, 10 runs (281 atoms): 916 to 1,679 s each on 16 vCPUs (AMD EPYC, Intel Xeon).", "r²SCAN relaxation of the stack in our DFT code, 10 runs (371 atoms): 413 to 1,656 s each on 16 vCPUs (Intel Xeon)."]}